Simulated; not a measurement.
{"formula": "PdPS", "space_group": "Pbcn", "property": "Raman spectrum", "method": {"name": "harmonic modes at Γ, from force constants by displacements in r²SCAN+rVV10, and Born charges and Raman tensors by perturbation theory in r²SCAN, with Placzek's formula for a powder's areas at 532 nm and 300 K, off resonance", "program": "The DFT code, with our own scripts for the modes, their symmetries and their areas", "known_error": "In our tests on 40 insulators, half of 110 measured Raman lines were met within 1.4%, and nine in ten within 7%; the line of largest area was the one that is measured strongest in 8 of 10 crystals (whose spectra we took from memory), and no efficiency was set against a measured one."}, "notes": ["Strongest means of largest area. Widths aren't calculated, and a narrow line may stand taller.", "Only a few kinds of bond are examined in naming a mode's motion, so it may also stretch others."], "caution": "Some of these results are doubtful; see the notes after them.", "values": {"lines_allowed_by_symmetry": 36, "strongest_line_cm-1": 104, "strongest_line_percent_of_area": 23, "strongest_line_efficiency_1e-9_per_cm_per_sr": 5900, "total_efficiency_1e-9_per_cm_per_sr": 26000, "lines": [{"frequency_cm-1": 54, "symmetry": "B3g", "area_percent_of_strongest": "<1", "kinetic_energy_and_motion": "Pd 70%, S 18%"}, {"frequency_cm-1": 57, "symmetry": "B1g", "area_percent_of_strongest": 4, "kinetic_energy_and_motion": "Pd 73%, S 16%"}, {"frequency_cm-1": 69, "symmetry": "Ag", "area_percent_of_strongest": 51, "kinetic_energy_and_motion": "Pd 68%, S 19%"}, {"frequency_cm-1": 70, "symmetry": "B2g", "area_percent_of_strongest": "<1", "kinetic_energy_and_motion": "Pd 70%, S 18%"}, {"frequency_cm-1": 104, "symmetry": "Ag", "area_percent_of_strongest": 100, "kinetic_energy_and_motion": "Pd 90%"}, {"frequency_cm-1": 105, "symmetry": "B2g", "area_percent_of_strongest": 1, "kinetic_energy_and_motion": "Pd 87%"}, {"frequency_cm-1": 106, "symmetry": "B3g", "area_percent_of_strongest": 4, "kinetic_energy_and_motion": "Pd 92%"}, {"frequency_cm-1": 109, "symmetry": "B1g", "area_percent_of_strongest": 2, "kinetic_energy_and_motion": "Pd 90%"}, {"frequency_cm-1": 164, "symmetry": "B3g", "area_percent_of_strongest": "<1", "kinetic_energy_and_motion": "S 35%, P 34%, Pd 31%"}, {"frequency_cm-1": 166, "symmetry": "B1g", "area_percent_of_strongest": "<1", "kinetic_energy_and_motion": "Pd 38%, S 35%, P 26%"}, {"frequency_cm-1": 169, "symmetry": "B2g", "area_percent_of_strongest": 2, "kinetic_energy_and_motion": "Pd 74%, S 20%"}, {"frequency_cm-1": 171, "symmetry": "Ag", "area_percent_of_strongest": 7, "kinetic_energy_and_motion": "Pd 75%, S 18%"}, {"frequency_cm-1": 183, "symmetry": "B3g", "area_percent_of_strongest": 2, "kinetic_energy_and_motion": "Pd 52%, P 27%, S 21%"}, {"frequency_cm-1": 184, "symmetry": "B1g", "area_percent_of_strongest": "<1", "kinetic_energy_and_motion": "Pd 45%, P 29%, S 26%"}, {"frequency_cm-1": 214, "symmetry": "B2g", "area_percent_of_strongest": "<1", "kinetic_energy_and_motion": "S 75%"}, {"frequency_cm-1": 221, "symmetry": "Ag", "area_percent_of_strongest": 96, "kinetic_energy_and_motion": "S 79%"}, {"frequency_cm-1": 223, "symmetry": "B1g", "area_percent_of_strongest": "<1", "kinetic_energy_and_motion": "S 51%, P 44%"}, {"frequency_cm-1": 228, "symmetry": "B3g", "area_percent_of_strongest": 2, "kinetic_energy_and_motion": "S 56%, P 37%"}, {"frequency_cm-1": 279, "symmetry": "Ag", "area_percent_of_strongest": 6, "kinetic_energy_and_motion": "S 49%, Pd 26%, P 25%"}, {"frequency_cm-1": 286, "symmetry": "B2g", "area_percent_of_strongest": "<1", "kinetic_energy_and_motion": "S 50%, Pd 25%, P 25%"}, {"frequency_cm-1": 296, "symmetry": "B1g", "area_percent_of_strongest": "<1", "kinetic_energy_and_motion": "P 44%, S 36%, Pd 20%"}, {"frequency_cm-1": 297, "symmetry": "B3g", "area_percent_of_strongest": "<1", "kinetic_energy_and_motion": "P 47%, S 33%, Pd 20%"}, {"frequency_cm-1": 338, "symmetry": "Ag", "area_percent_of_strongest": 10, "kinetic_energy_and_motion": "S 76%, Pd 22%"}, {"frequency_cm-1": 342, "symmetry": "B2g", "area_percent_of_strongest": "<1", "kinetic_energy_and_motion": "S 78%, Pd 21%"}, {"frequency_cm-1": 348, "symmetry": "B3g", "area_percent_of_strongest": 4, "kinetic_energy_and_motion": "S 73%, Pd 23%"}, {"frequency_cm-1": 349, "symmetry": "B1g", "area_percent_of_strongest": "<1", "kinetic_energy_and_motion": "S 71%, Pd 23%"}, {"frequency_cm-1": 382, "symmetry": "B2g", "area_percent_of_strongest": "<1", "kinetic_energy_and_motion": "P 86%"}, {"frequency_cm-1": 383, "symmetry": "Ag", "area_percent_of_strongest": 26, "kinetic_energy_and_motion": "P 85%"}, {"frequency_cm-1": 437, "symmetry": "B3g", "area_percent_of_strongest": "<1", "kinetic_energy_and_motion": "P 83%"}, {"frequency_cm-1": 438, "symmetry": "B1g", "area_percent_of_strongest": "<1", "kinetic_energy_and_motion": "P 83%"}, {"frequency_cm-1": 443, "symmetry": "B2g", "area_percent_of_strongest": 1, "kinetic_energy_and_motion": "P 80%, S 18%"}, {"frequency_cm-1": 443, "symmetry": "Ag", "area_percent_of_strongest": 40, "kinetic_energy_and_motion": "P 79%, S 19%"}, {"frequency_cm-1": 478, "symmetry": "B1g", "area_percent_of_strongest": "<1", "kinetic_energy_and_motion": "P 55%, S 45%; stretches P–S"}, {"frequency_cm-1": 479, "symmetry": "Ag", "area_percent_of_strongest": 63, "kinetic_energy_and_motion": "P 78%, S 21%; stretches P–S and P–P"}, {"frequency_cm-1": 481, "symmetry": "B3g", "area_percent_of_strongest": 10, "kinetic_energy_and_motion": "P 54%, S 45%; stretches P–S"}, {"frequency_cm-1": 482, "symmetry": "B2g", "area_percent_of_strongest": "<1", "kinetic_energy_and_motion": "P 77%, S 22%; stretches P–S and P–P"}], "optical_modes_by_where_symmetry_allows_them": {"Raman": "9Ag + 9B1g + 9B2g + 9B3g", "infrared": "8B1u + 8B2u + 8B3u", "neither Raman nor infrared": "9Au"}, "mean_electronic_permittivity": 12.12}, "structure": {"cell": {"a": 13.397, "b": 5.686, "c": 5.705}, "sites": [["Pd", "8d", 0.1128, 0.2468, 0.1588], ["P", "8d", 0.0815, 0.1305, 0.7811], ["S", "8d", 0.1525, 0.364, 0.5455]], "relaxed_in": "r²SCAN+rVV10", "starting_structure": "a calculated one from the Materials Project"}, "ground_state": {"method": "r²SCAN+rVV10", "program": "dft", "energy_above_hull_meV_per_atom": 0, "magnetic_order": "none"}, "notes_on_the_results": {"notes": ["The line at 221 cm⁻¹ is 96% as strong as the strongest, so a small error could make them change places.", "In the vibration at 104 cm⁻¹, with the largest move of an atom taken as 0.1 Å, the first-order changes of length include +0.03 Å for P–P (2.21 Å long).", "With a least direct gap of only 1.21 eV in r²SCAN+rVV10, the Raman strengths are rough, and in our test a gap of 1.2 eV gave ZnO the wrong strongest line. They grow fast as a gap narrows, so any error in the gap shows in them, and a laser of 2.33 eV that is near the real gap, or above it, gives other strengths, by resonance.", "The lowest frequency is too near zero to tell whether the crystal would distort, since for such a vibration a real one under 20 cm⁻¹ can't be told from an imaginary one.", "A separate calculation of its harmonic spectrum, by frozen waves, found no imaginary mode at its own wavevectors.", "The remaining notes are on the crystal's structure and ground state.", "Learned potentials relaxed some other structures of this formula and put them higher, and DFT didn't calculate them, so one may still be lower.", "At its size, the gap in r²SCAN+rVV10 is typically 20 to 40% too narrow, by our tests, and can be under half the real one."]}, "run_times": {"this_property": ["r²SCAN+rVV10 finite-difference Γ-point phonons with their ground state (24 atoms, 60 k-points): 8.4 min on 16 vCPUs (Intel Xeon).", "r²SCAN DFPT permittivity and Born charges with their ground state (24 atoms, 60 k-points, further k-points of its own for the field's response): 7.1 min on 4 vCPUs (Intel Xeon Platinum 8375C).", "r²SCAN DFPT Raman tensors and χ⁽²⁾ with their ground state (24 atoms, 32 k-points, 147-point k-mesh for the density and further k-points of its own for the field's response): 20 min on 16 vCPUs (Intel Xeon).", "Together these used 8.1 vCPU-hours."]}}